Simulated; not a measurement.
{"formula": "La2InGe2", "space_group": "P4/mbm", "property": "surface energy and work function", "of": {"face": "(1 1 0)", "terminations": ["La, with 2 In at 0.75 Å beneath it as cut", "Ge, with La2Ge2 at 1.26 Å beneath it as cut"]}, "method": {"name": "r²SCAN on a slab", "program": "dft", "known_error": "In our r²SCAN tests, work functions were 0.2 eV too low on average and up to 0.7 (37 faces of 16 crystals), and five elements' mean surface energies within 21% of measurement; compounds' are untested."}, "notes": ["The surface stress is rough: in our test on one face of a metal, it went from 0.8 to 1.9 N/m with the mesh and the thickness.", "The cut breaks 12.3 La–Ge (3.15 to 3.23 Å), 10.3 La–La (3.96 to 4.01 Å), 8.2 In–Ge (3.10 Å) and 8.2 La–In (3.60 Å) bonds per nm², for the two new faces together.", "The slab's two sides differ, so its energy and stress are their means, and any pair of numbers is in the order of the terminations.", "The slab is bare and stoichiometric. A learned potential (PET-OMat) chose its cut and starting positions, from which r²SCAN relaxed it, with its middle held. A reconstruction may have been missed, and no other thickness was tried."], "caution": "The crystal's structure or ground state is in some doubt; see the notes after the results.", "structure": {"cell": {"a": 7.727, "c": 4.446}, "sites": [["La", "4g", 0.181, 0.681, 0], ["In", "2b", 0, 0, 0.5], ["Ge", "4h", 0.3849, 0.8849, 0.5]], "relaxed_in": "r²SCAN", "starting_structure": "a calculated one from the Materials Project", "slab": {"atoms": 30, "thickness_A": 16.4, "surface_cell": {"a": 4.45, "b": 10.93, "gamma": 90.0}}}, "values": {"mean_surface_energy_J_per_m2": 0.9, "work_function_eV": [2.78, 3.95], "mean_tensile_surface_stress_averaged_over_directions_N_per_m": 1.4, "outer_atoms_move_out_from_slab_middle_A": [{"La": -0.14}, {"Ge": -0.09}]}, "ground_state": {"method": "r²SCAN", "program": "dft", "energy_above_hull_meV_per_atom": 0, "magnetic_order": "none"}, "notes_on_the_results": {"notes": ["Another cut of this face gives 0.87 J/m².", "The remaining notes are on the crystal's structure and ground state.", "Learned potentials relaxed some other structures of this formula and put them higher, and DFT didn't calculate them, so one may still be lower."]}, "run_times": {"this_property": ["The learned potential PET-OMat, first guess at the structure, which DFT may not use (10 atoms): 13 s on 4 vCPUs (AMD EPYC).", "The learned potential PET-OMat, screening and relaxations of candidate slabs, 3 runs (at most 112 atoms): from 39 s (1 face) to 3.7 min (11 faces) on 16 vCPUs (AMD EPYC), summing to 5.2 min.", "r²SCAN relaxation in a fixed cell, 6 runs (cell with vacuum): from 58 s (20 atoms, 45 k-points, 4 steps) to 4.1 min (60 atoms, 18 k-points, 6 steps) on 16 vCPUs (AMD EPYC), summing to 11 min.", "r²SCAN single point, 11 runs: from 16 s (10 atoms, 819 k-points) to 3.8 min (20 atoms, 494 k-points) on 16 vCPUs (AMD EPYC), summing to 16 min.", "Together these used 8.6 vCPU-hours.", "These runs were for 6 cuts of its faces together."]}}